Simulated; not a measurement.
{"formula": "LaYAuZn", "space_group": "P4mm", "property": "magnetic moments under pressure", "method": {"name": "r²SCAN, from cells of slightly less and more volume with the shape and atoms relaxed, at 0 K", "program": "dft", "known_error": "In our tests of r²SCAN on three strongly magnetic metals, the net moment's fall with pressure was within 12% of the measured one in two of them, but three times too small in YFe₂, and in 29 crystals whose d ln m/d ln V was 1 or more, another meta-GGA found no magnetic order in half, and typically differed by a factor of two in the rest."}, "notes": ["The values leave out spin–orbit coupling."], "caution": "The crystal's structure or ground state is in some doubt; see the notes after the results.", "structure": {"cell": {"a": 3.657, "c": 7.373}, "sites": [["La", "1a", 0, 0, 0], ["Y", "1a", 0, 0, 0.4993], ["Au", "1b", 0.5, 0.5, 0.7152], ["Zn", "1b", 0.5, 0.5, 0.274]], "relaxed_in": "r²SCAN", "starting_structure": "a calculated one from the Alexandria database"}, "values": {"log_moment_slope_with_log_volume": 2.11, "hydrostatic_bulk_modulus_GPa": 67.6}, "ground_state": {"method": "r²SCAN", "program": "dft", "energy_above_hull_meV_per_atom": 29, "magnetic_order": "ferromagnetic", "kind_of_order_is_decided_in_this_method": false}, "notes_on_the_results": {"notes": ["With 2% less and more volume (steps of 0.02 in ln V), and the shape and atoms relaxed, in the same magnetic order, the pressure changes by +1.41 and −1.30 GPa, which is a bulk modulus of 67.6 GPa. Each 1% of volume changes a by 0.32% and c by 0.36%.", "The integral of the spin density's size, which is 0.07 μB per atom, changes by −4.56% when squeezed and by +3.87% when stretched, so d ln m/d ln V is 2.11. The net moment changes by −0.006 and +0.005 μB per formula unit.", "The remaining notes are on the crystal's structure and ground state.", "The magnetic order is undecided, since a rougher run with opposed spins, which are slight within the atomic spheres, ended near or below parallel spins and wasn't followed up. DFT often gives a metal weak moments that the real one lacks, so this one's may not be real."]}, "run_times": {"this_property": ["r²SCAN relaxation in a fixed cell, 5 runs (4 atoms, 2,028 k-points, spin-polarised): from 17 s (1 step) to 38 s (3 steps) on 16 vCPUs (AMD EPYC), summing to 2.3 min."]}}